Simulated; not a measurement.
{"formula": "GeSi2S6", "space_group": "C2/c", "property": "band gap", "method": {"name": "HSE06, without phonons or spin–orbit coupling, but for the values that name the coupling", "program": "dft", "known_error": "In our tests on 150 semiconductors to which it gave 1 to 4 eV, HSE06 missed the measured gap by 0.3 eV on average, and was up to about 1 eV too narrow in ionic ones."}, "notes": ["Coordinates of k are in the reciprocal axes of the conventional cell."], "values": {"band_gap_eV": 2.77, "gap_type": "direct", "valence_top_at": "zone-boundary point k = (0, 1, 0)", "conduction_bottom_at": "zone-boundary point k = (0, 1, 0)", "least_direct_gap_eV": 2.77, "band_gap_with_spin_orbit_eV": 2.77}, "structure": {"cell": {"a": 12.438, "b": 12.749, "c": 5.824, "beta": 116.71}, "sites": [["Ge", "4e", 0, 0.2118, 0.25], ["Si", "8f", 0.2203, 0.4191, 0.3531], ["S", "8f", 0.0993, 0.1031, 0.5835], ["S", "8f", 0.1194, 0.2913, 0.1137], ["S", "8f", 0.1698, 0.4324, 0.6561]], "relaxed_in": "r²SCAN", "starting_structure": "a calculated one from the Alexandria database"}, "ground_state": {"method": "r²SCAN", "program": "dft", "energy_above_hull_meV_per_atom": 64, "band_gap_eV": 2.06, "magnetic_order": "none"}, "notes_on_the_results": {"notes": ["Spin–orbit coupling doesn't change the gap in r²SCAN on this structure, and so is taken not to change HSE06's."]}, "run_times": {"this_property": ["HSE06 single point with band energies (18 atoms, 24 k-points, bands at 1 k-point): 23 s on 16 vCPUs (AMD EPYC).", "r²SCAN+SOC single point with band energies (18 atoms, 24 k-points, with a search for the band edges over many further k-points): 11 s on 16 vCPUs (AMD EPYC).", "Together these used 9.1 vCPU-minutes.", "Of these, the runs added for a study of the band edges with spin–orbit coupling (methods run: r²SCAN+SOC) used 2.9 vCPU-minutes.", "A calculation may also rest on runs that weren't added for it."]}}